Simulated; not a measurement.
{"formula": "Ca(N3)2", "space_group": "Fddd", "property": "point defect", "of": {"defect": "interstitial H"}, "method": {"name": "HSE06 supercell at one k-point, with the atoms held where r²SCAN left them after a search in PBEsol, and corrected for its size", "program": "VASP 6.6.1, with our DFT code for the band gap and the permittivities, and pydefect 0.10.1 for the correction", "known_error": "Hydrogen's levels were 0.09 eV from measured ones on average in eight semiconductors, though in wide gaps it came out deep where a shallow state is also seen."}, "notes": ["Charges from +1 to −1 were calculated, in a supercell of 56 atoms whose images lie 9.9 Å apart. There, at one mean-value k-point, away from Γ, VASP relaxed 13 defect structures with PBEsol, and then, with r²SCAN, the best at each charge that the defect held. A relaxation stops, often at its first step in the second functional, once it is predicted to gain under 4 meV more in the first or 8 meV in the second, and that gain is counted. One that runs out of steps may have up to 50 meV left. The size correction (after Kumagai and Oba) uses a static permittivity of 5.1 to 9.6 by axis.", "Only its likeliest places were calculated, so a lower one may have been missed. Only the nearest neighbours are listed, so longer bonds may be left out.", "The remaining notes are on the crystal's structure and ground state.", "r²SCAN makes azides too stable beside N₂. So an azide can seem stable though the real one would release energy by giving off N₂.", "The gap in r²SCAN is typically 20 to 30% too narrow, by our tests."], "caution": "Some of these results are doubtful; see the notes after them.", "structure": {"origin_choice": 2, "cell": {"a": 5.909, "b": 11.049, "c": 11.28}, "sites": [["Ca", "8a", 0.125, 0.125, 0.125], ["N", "16g", 0.125, 0.125, 0.4994], ["N", "32h", 0.0261, 0.3065, 0.9986]], "relaxed_in": "r²SCAN", "starting_structure": "a calculated one from the Materials Project"}, "values": {"host_band_gap_eV": 4.77, "stable_charges": [1, 0, -1], "transition_levels": [{"charges": "+1/0", "above_valence_band_eV": 2.19, "below_conduction_band_eV": 2.58}, {"charges": "0/-1", "above_valence_band_eV": 3.33, "below_conduction_band_eV": 1.44}]}, "ground_state": {"method": "r²SCAN", "program": "our DFT code", "energy_above_hull_meV_per_atom": 86, "magnetic_order": "none"}, "notes_on_the_results": {"notes": ["VASP then ran HSE06 on three of the defect's structures and on the perfect cell, with the atoms held. Those are the states that were stable in r²SCAN or might become so, and the hybrid hasn't tested any other charge. The valence-band top is the perfect cell's highest level, moved by r²SCAN's step from its k-point to the true top, and the gap of 4.8 eV is HSE06's by our DFT code.", "As the Fermi level rises through the gap, the defect's charge goes from +1 to 0, then −1. (+1/0) lies 2.19 eV above the valence-band top and 2.58 eV below the conduction-band bottom. (0/−1) lies 3.33 eV above the valence-band top and 1.44 eV below the conduction-band bottom.", "Counting from the valence-band top, the study from r²SCAN's energies, in the same gap, has (+1/0) at 2.12 eV; (0/−1) at 3.26 eV.", "At a charge of +1, it has 2 N at 1.21 to 1.36 Å. At a charge of 0, with one unpaired electron and 84% of the atoms' spin on two N, it has 1 N at 1.03 Å. At a charge of −1, it has 1 N at 1.04 Å.", "At a charge of −1, HSE06 leaves a force of 0.8 eV/Å, net of any in the perfect cell, on an atom, so that state might gain up to some tenths of an eV by relaxing.", "HSE06 often makes so wide a gap too narrow, by a few tenths of an eV or, in the widest, by over 2 eV, so levels may lie further from one edge or both than is given, and one just inside the true gap may be missed.", "The remaining notes are on the crystal's structure and ground state.", "Learned potentials relaxed some other structures of this formula and put them higher, and DFT didn't calculate them, so one may still be lower."]}, "run_times": {"this_property": ["Our DFT code, r²SCAN single point (14 atoms, 45 k-points): 6 s on 4 vCPUs (Intel Xeon Platinum 8259CL).", "Our DFT code, HSE06 single point with band energies (14 atoms, 45 k-points, bands at 4 k-points): 38 s on 16 vCPUs (AMD EPYC).", "Our DFT code, r²SCAN single point with band energies (14 atoms, 5×5×5 k-mesh, bands at 4 k-points): 9 s on 4 vCPUs (AMD EPYC).", "Our DFT code, r²SCAN DFPT Γ-point phonons, permittivity and Born charges with their ground state (14 atoms, 45 k-points, further k-points of its own for the field's response): 15 s on 16 vCPUs (AMD EPYC).", "pydefect, finite-size charge corrections, 15 runs: 2 to 3 s each on 4 vCPUs (AMD EPYC), summing to 42 s.", "Its runs, timed or not, include those on the perfect crystal, and the semilocal search for the defect's structures."]}}